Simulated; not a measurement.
{"formula": "Na3PaI2Cl6", "space_group": "C2/m", "property": "refractive index and optical absorption", "method": {"name": "r²SCAN with spin–orbit coupling, by independent particles, with the shift that would give HSE06's gap without the coupling, and without excitons, local fields or phonons", "program": "dft", "known_error": "In our tests it missed 15 measured gaps of compounds of Tl, Pb or Bi by 0.4 eV on average, mostly too low, and eight refractive indices were 4% too high."}, "notes": ["Each transition is smeared by 0.1 eV, which limits how well an onset is placed.", "The remaining notes are on the crystal's structure and ground state.", "Few compounds of Pa have been made, so a missing competing phase is likelier than usual.", "Where empty 5f levels set the gap, that in r²SCAN+rVV10 can be far narrower than a hybrid functional's, and we haven't tested it against measurement.", "With spin–orbit coupling a gap in r²SCAN+rVV10 is usually too narrow, so it needn't be nearer the real one than the gap without."], "caution": "Some of these results are doubtful; see the notes after them.", "values": {"refractive_index_at_long_wavelengths": 1.83, "electronic_permittivity": 3.35, "refractive_index_at_589_nm": 1.99, "refractive_index_at_589_nm_by_polarisation": {"along b": 1.93, "at 30° from c": 1.94, "at 32° from a": 2.1}, "birefringence_at_long_wavelengths": 0.045, "birefringence_at_589_nm": 0.176, "abbe_number": null, "onset_of_direct_absorption_at_1_per_μm_eV": 1.92, "onset_above_band_gap_eV": 0.1, "onset_of_direct_absorption_at_10_per_μm_eV": 3.07, "direct_absorption_at_589_nm_per_μm": 0.31, "efficiency_of_an_ideal_solar_cell_0.5_μm_thick_by_direct_absorption_percent": 19.9}, "structure": {"cell": {"a": 14.997, "b": 8.287, "c": 6.002, "beta": 88.33}, "sites": [["Na", "2a", 0, 0, 0], ["Na", "4f", 0.25, 0.25, 0.5], ["Pa", "2d", 0, 0.5, 0.5], ["I", "4i", 0.1791, 0, 0.1979], ["Cl", "4i", 0.3561, 0, 0.7376], ["Cl", "8j", 0.07, 0.2806, 0.7398]], "relaxed_in": "r²SCAN+rVV10", "starting_structure": "a calculated one from the Alexandria database"}, "ground_state": {"method": "r²SCAN+rVV10", "program": "dft", "energy_above_hull_meV_per_atom": 55, "magnetic_order": "none"}, "notes_on_the_results": {"notes": ["Every transition is moved up by 1.11 eV, which without the coupling would make the least direct gap 2.19 eV, as in HSE06. The coupling narrows r²SCAN's least direct gap by 0.36 eV, to 0.72 eV, which the shift makes 1.82 eV. It narrows r²SCAN's band gap by 0.34 eV, and the same change turns the 2.16 eV in HSE06 into 1.82 eV.", "The absorption at 589 nm is rough: near that height above the edge, a sum on this k-mesh without the coupling is up to 90% off the converged absorption. The absorption that is given below without the coupling is the converged one.", "Some polarisation reaches 1 per μm at 1.87 eV, and at 2.22 eV all of them do, a spread of 0.35 eV. The first polarisation lies along b and the last at 34° from c, 90° apart. In between, the strongest absorption falls back to 0.44 per μm, at 2.09 eV.", "Up to 9 eV, the mean ε₂, smoothed by 0.1 eV, has 6 peaks, of which the lowest in energy and the most prominent are 0.95 at 2.4 eV, 1.2 at 3.2 eV, 1.5 at 5.4 eV and 5.0 at 8.2 eV.", "Light of 589 nm lies above the direct gap, so the index there is the real part of a complex one, which we haven't tested and which can change fast with the wavelength. The mean index doesn't rise from 656 nm to 486, where it is 1.95 and 1.89, so it has no Abbe number.", "Sunlight (AM1.5G) offers 19.2 mA/cm² above the band gap of 1.82 eV, of which a film 500 nm thick on a mirror, with no reflection at its front, absorbs 14.3. With only the radiative loss of a perfect absorber with that gap, a film's efficiency would be 19.9%. That is as uncertain as the absorption near the edge.", "Without the coupling, by the same functional and shift, absorption would reach 1 per μm at 2.19 eV, which is 0.03 eV above its band gap of 2.16 eV; the spread between polarisations would be 0.33 eV; the index at 589 nm would be 1.97; a film's efficiency would be 16.6%.", "The shift exceeds the unshifted direct gap with the coupling, so the strength of the absorption near the edge is uncertain. r²SCAN misplaces the f levels of Pa, so the transitions from or to them are unreliable."]}, "run_times": {"this_property": ["r²SCAN single point, 2 runs (12 atoms): 5 s (24 k-points) and 12 s (120 k-points) on 4 vCPUs (AMD EPYC).", "r²SCAN single point with band energies (12 atoms, 24 k-points, bands at 76 k-points): 9 s on 16 vCPUs (Intel Xeon).", "r²SCAN single point with band energies (12 atoms, 24 k-points, bands at 18 k-points): 7 s on 4 vCPUs (AMD EPYC).", "HSE06 single point with band energies (12 atoms, 48 k-points, bands at 3 k-points): 65 s on 32 vCPUs (AMD EPYC).", "r²SCAN+SOC single point with band energies (12 atoms, 24 k-points, with a search for the band edges over many further k-points): 23 s on 16 vCPUs (Intel Xeon).", "r²SCAN+SOC single point with independent-particle optics (12 atoms, 90 k-points, 720-point k-mesh for the optics, 156 empty bands): 51 min on 16 vCPUs (Intel Xeon).", "r²SCAN single point with independent-particle optics (12 atoms, 90 k-points, 720-point k-mesh for the optics, 136 bands): 40 s on 16 vCPUs (Intel Xeon).", "r²SCAN single point with independent-particle optics (12 atoms, 48 k-points, 24-point k-mesh for the optics, 136 bands, k·p interpolation between the k-points): 38 s on 4 vCPUs (AMD EPYC).", "Together these used 15 vCPU-hours."]}}